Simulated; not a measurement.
{"formula": "CoIrZnGe", "space_group": "F-43m", "property": "magnetocrystalline anisotropy and orbital moments", "method": {"name": "r²SCAN with spin–orbit coupling, in the projected form, by second variation, summed by tetrahedra", "program": "dft", "known_error": "On 20 ferromagnetic metals in our tests, given their measured structures and orders, it had the measured easy direction for 16 and the anisotropy constant within a factor of two for 10, but another order can reverse its sign. r²SCAN has no unique form for spins that can tilt. On 60 random magnets with small cells, in the DFT code but with smearing, older PAW data and coarser k-meshes, the spin–orbit part in its multicollinear form, which we trust less, differed from the projected form's by a median of 21%, and had the other sign for 6. In the projected form, second variation came within 10% of self-consistent runs for 56 of the 58 of those that had both."}, "notes": ["With so heavy an element, second variation can be a third off a self-consistent result.", "The anisotropy is for 0 K, and includes the dipolar energy. We haven't tested the orbital moments against measurements.", "The remaining notes are on the crystal's structure and ground state.", "r²SCAN puts the magnetic metals Cr, Fe and Co too low in energy beside many of their compounds, so one that has been made can seem unstable, most of all where that element is among its competing phases.", "r²SCAN can give a metal moments that are too large, or that the real one lacks, and can choose the wrong order."], "structure": {"cell": {"a": 5.92}, "sites": [["Co", "4a", 0, 0, 0], ["Ir", "4b", 0.5, 0.5, 0.5], ["Zn", "4c", 0.25, 0.25, 0.25], ["Ge", "4d", 0.75, 0.75, 0.75]], "relaxed_in": "r²SCAN", "starting_structure": "a calculated one from the Open Quantum Materials Database"}, "values": {"anisotropy_constant_MJ_per_m3": -6.15, "anisotropy_energy_meV_per_magnetic_atom": -2.0, "easy_plane_at_right_angles_to": "c", "direction_is_clear_of_the_k_point_error": true, "orbital_moments_μB": {"spins along c": {"Co": 0.008, "Ir": 0.01}, "spins along a": {"Co": 0.039, "Ir": 0.018}}}, "ground_state": {"method": "r²SCAN", "program": "dft", "energy_above_hull_meV_per_atom": 96, "magnetic_order": "antiferromagnetic"}, "notes_on_the_results": {"notes": ["In the calculated order, spins are opposed in 2/3 of the Co–Co pairs at 4.19 Å and in none at 5.92 Å. The real crystal's pattern can be another.", "Spin–orbit coupling is added to the collinear state by second variation. In r²SCAN the spin moments within atomic spheres are Co ±1.32 μB.", "The spins lie in the plane at right angles to c. Along c they cost 1.99 meV per magnetic atom more, so K = −6.15 MJ/m³, to within about 0.17 from the k-points and how they are summed. The order has less symmetry than the crystal, and this is for the domain whose spins are reversed by the shortest step along [011] and kept by that along [110].", "In meV per magnetic atom, the energy along a less that along c is made of −2.00 from spin–orbit coupling in second variation with smearing, +0.01 from removing the smearing and +0.00 from the dipolar fields between the atoms (without a sample's shape). Half the change in each element's spin–orbit energy is Co −0.18, Ir −1.89, Zn +0.03, Ge +0.00. That splits what two elements cause together equally between them, and would add up to the first part if second order were exact.", "Orbital moments are means over a site's atoms, projected on orthogonalised (Löwdin) atomic orbitals, in second variation, and positive where parallel to the atom's spin.", "The dipolar part is summed over the spin density of the run without spin–orbit coupling. It leaves out each atom's field on itself, taking an atom to be all the points that lie nearest to it.", "In its projected form, r²SCAN sees the spin density only along the direction that is being tested, so a tilt of the spins away from that direction has no exchange field.", "The finest k-mesh has 4,536 points. The directions' energies are summed on it by tetrahedra, which have no smearing but converge more slowly with the k-mesh. The density, the spin and orbital moments and the elements' shares have a Gaussian smearing of 0.1 eV. The PAW data and the cutoff, of 627 eV, are the defaults of the DFT code."]}, "run_times": {"this_property": ["r²SCAN single point (8 atoms, 567 k-points, spin-polarised): 22 s on 4 vCPUs (Intel Xeon).", "NumPy and SciPy, dipolar sum over the spin density: 3 s on 4 vCPUs (Intel Xeon).", "r²SCAN single point with force-theorem magnetic anisotropy, continued from the converged state (8 atoms, 567 k-points, 4,536-point k-mesh for the non-self-consistent bands, spin-polarised): 6.2 min on 4 vCPUs (Intel Xeon).", "Together these used 26 vCPU-minutes."]}}